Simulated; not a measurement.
{"material": "amorphous SiO₂/largely crystalline HfO₂ with an oxide layer of 75% Ge and 25% Nb", "family": "dipole layers between amorphous silica and largely crystalline hafnia", "design": {"dopant": "Nb", "codopant": "Ge", "share": 75}, "added_cations_1e14_per_cm2": {"Ge": 5.44, "Nb": 1.81}, "method": "Learned potentials made this structure. NEP89 quenched the two films, and PET-MAD relaxed them, and then, with every mass set to 25 u, melted the middle of the stack at 5000 K, held it at 3200 K for 4.5 ps, cooled it to 1400 K in 9 ps and then to 100 K, and relaxed it. r²SCAN at 500 eV (PAW, Γ point, dipole correction) then relaxed it for up to 12 steps, towards 0.12 eV/Å. Atoms tagged 0 stayed where the potentials put them, and those tagged 2 moved as one body. The undoped stacks' and crystalline oxides' values were calculated beforehand in the DFT code, with the same PAW files. A threshold shift is the vacuum step of a blank, which is the same stack with a layer of HfO₂, less this stack's.", "check_against_measurements": "This method missed its check: for six elements, differences between mean shifts were 0.32 V off, where 0.25 was allowed and predicting no change gives 0.44. That supports a large change's direction, and not its size. The other quantities are unchecked. No measured shift was compared for Ge. No measured shift was compared for Nb.", "limits": "There is no silicon channel, gate metal or fixed charge, and the layer was put at the interface by hand. The potentials have no explicit long-range electrostatics. PET-MAD's energies favour large dipoles more than r²SCAN's do, so it probably exaggerates differences between layers. The slab's free faces can set its gap. The melt's height is fixed by an assumed volume for each oxide, which the added thickness mostly repeats.", "note": "This is one small glass. Its step scatters from glass to glass by 0.6 to 1.2 V, depending on the layer, so only the mean of many is a prediction. A state's shares are as the DFT code divides it among the atoms, and another division would give other shares.", "zero_of_the_shifts": "The blank only adds HfO₂ to HfO₂, which should shift nothing, yet its vacuum step lies 0.26 ± 0.05 V from that of the stack with no layer, for an unknown cause. So the zero of these shifts is unsure by about that much, and those from the blank were mostly more negative than the measured ones. This layer's mean shift is negative from the blank and positive from the stack with no layer, so the calculation doesn't show which way it moves a threshold.", "threshold_shift_of_all_cells_V": {"mean": -0.084, "standard_error": 0.078, "cells": 128, "mean_from_the_stack_with_no_layer": 0.18}, "r2SCAN": {"vacuum_step_hafnia_less_silica_eV": -1.036, "slab_gap_eV": 3.667, "highest_filled_state_shares": {"O": 0.95, "Si": 0.0, "Hf": 0.05, "Nb": 0.0, "Ge": 0.0}, "lowest_empty_state_shares": {"O": 0.35, "Si": 0.01, "Hf": 0.02, "Nb": 0.57, "Ge": 0.05}, "threshold_shift_V": 0.488, "largest_force_left_eV_per_angstrom": 0.098, "dopants": {"Ge": {"effective_coordination_number": 3.96, "oxygen_bond_angstrom": 1.764, "share_of_its_oxygens_on_Si": 0.28, "share_of_its_oxygens_on_Hf": 0.33}, "Nb": {"effective_coordination_number": 3.69, "oxygen_bond_angstrom": 1.863, "share_of_its_oxygens_on_Si": 0.12, "share_of_its_oxygens_on_Hf": 0.5}}, "Si_O_Si_bridges": 45, "oxygens_on_one_Si": 6, "O_O_bonds": 0}, "structure_from_the_learned_potentials": {"cell_angstrom": [10.5, 10.5, 29.0], "elements": "O O Si Si O O O O O Si O O O Si Si Si O O Si O Si O O Si O Si O Si O O O O O O O Si Si O Si O Si Si Si O O O Si Si O Si O O O O Si O O Si O O O O O O Si O O O O O Si O Hf O O O O Hf Hf Hf O O O O O Hf O Hf O Hf O O O O Hf Hf O O Hf O O O Hf Hf Hf O O O O Hf O O Hf O O Hf Hf O O O O O O O O Hf O Hf O O O O Hf O O O Hf Hf O Hf O O Hf O Nb O Ge Ge O O O O O O Nb O O O Ge O O O O Ge Ge O Ge O O", "tags": "0101110001010011111010110011101101100000001000010100000110111011010100112212122211112121211122221212111212221122211211221221111211121221222112121111111111111111111111111", "positions_angstrom": [[4.548, 9.423, 6.117], [9.648, 3.559, 9.285], [1.286, 8.733, 8.726], [1.583, 1.918, 9.744], [5.558, 3.766, 12.795], [3.006, 1.159, 10.191], [8.358, 1.677, 8.288], [8.595, 7.397, 7.581], [8.01, 4.345, 7.393], [4.125, 6.576, 10.074], [7.079, 8.586, 5.628], [0.541, 1.355, 10.864], [4.397, 6.359, 8.504], [4.321, 5.8, 7.008], [5.338, 8.785, 11.785], [3.085, 10.168, 13.327], [8.77, 8.334, 10.121], [8.181, 7.895, 12.941], [9.422, 4.587, 10.525], [0.946, 1.65, 8.27], [9.346, 7.26, 9.038], [2.76, 8.645, 8.039], [5.833, 1.145, 9.485], [4.556, 4.197, 11.623], [8.089, 6.135, 5.402], [7.242, 4.876, 6.048], [6.803, 9.419, 11.409], [4.366, 1.844, 9.59], [4.361, 9.959, 12.335], [6.336, 0.711, 5.146], [4.544, 8.078, 10.54], [2.569, 6.118, 10.337], [6.229, 2.314, 7.185], [4.084, 6.447, 15.36], [9.339, 6.719, 16.422], [0.662, 1.818, 6.659], [0.393, 9.435, 6.052], [3.767, 2.085, 8.12], [6.037, 2.273, 5.587], [2.039, 2.406, 6.083], [8.977, 3.139, 7.857], [6.831, 1.205, 8.186], [0.583, 10.316, 11.399], [0.237, 0.528, 5.753], [6.647, 10.227, 7.565], [4.456, 2.57, 5.447], [3.451, 2.866, 6.702], [8.343, 8.87, 11.601], [1.895, 8.942, 5.61], [1.902, 4.732, 10.91], [9.952, 2.892, 6.574], [6.951, 3.549, 5.076], [3.434, 4.455, 6.984], [9.718, 8.455, 5.458], [8.378, 7.651, 5.994], [4.688, 3.183, 10.391], [1.887, 3.512, 9.833], [3.227, 8.516, 6.465], [9.584, 9.896, 11.902], [0.335, 4.903, 11.299], [10.456, 4.012, 14.944], [3.613, 6.975, 6.138], [5.604, 7.649, 12.934], [5.042, 5.614, 11.003], [6.135, 9.835, 6.067], [8.898, 5.9, 9.764], [0.512, 7.299, 8.903], [10.466, 1.152, 15.777], [0.296, 9.447, 7.665], [5.799, 5.492, 6.442], [6.927, 7.187, 13.774], [1.2, 9.439, 10.167], [1.552, 0.111, 22.394], [5.387, 8.865, 21.915], [9.435, 7.362, 19.458], [0.184, 0.114, 23.867], [1.304, 7.162, 20.287], [9.389, 1.86, 23.495], [1.551, 7.111, 22.393], [9.389, 8.859, 23.497], [1.662, 8.978, 18.488], [5.482, 2.085, 15.668], [7.789, 0.412, 15.92], [3.063, 0.193, 16.556], [5.432, 7.114, 23.873], [8.107, 7.171, 17.944], [8.244, 0.11, 23.923], [5.233, 5.442, 19.744], [2.664, 1.861, 22.111], [10.273, 5.277, 19.716], [3.287, 1.097, 14.114], [1.7, 7.468, 16.493], [0.184, 7.114, 23.868], [8.244, 3.611, 23.922], [4.136, 8.859, 23.498], [6.8, 7.111, 22.399], [6.496, 3.705, 20.024], [0.136, 5.366, 21.91], [2.571, 0.276, 18.536], [7.912, 1.861, 22.111], [10.164, 3.936, 17.873], [9.298, 10.484, 20.114], [8.039, 3.385, 18.508], [1.551, 3.611, 22.394], [5.373, 8.726, 19.746], [8.243, 7.11, 23.924], [5.432, 0.113, 23.872], [7.913, 5.362, 22.11], [1.641, 10.16, 12.614], [5.192, 1.928, 19.753], [7.914, 8.86, 22.111], [5.432, 3.613, 23.874], [4.136, 5.36, 23.5], [9.157, 1.643, 18.279], [1.272, 3.626, 20.246], [4.137, 1.86, 23.5], [7.856, 0.116, 18.701], [6.534, 7.057, 20.256], [0.137, 8.865, 21.911], [5.386, 5.366, 21.916], [1.367, 1.893, 18.353], [0.184, 3.612, 23.866], [2.991, 3.612, 23.922], [6.861, 8.842, 18.309], [3.835, 5.35, 18.22], [10.457, 1.862, 19.846], [6.554, 0.064, 20.294], [6.801, 0.11, 22.4], [4.015, 7.188, 20.018], [4.162, 10.494, 19.668], [3.905, 2.09, 18.078], [2.992, 0.11, 23.922], [2.572, 7.078, 18.566], [0.136, 1.866, 21.909], [2.665, 8.861, 22.107], [1.351, 0.218, 20.291], [9.388, 5.361, 23.496], [6.8, 3.611, 22.399], [5.385, 1.866, 21.916], [2.583, 3.725, 18.628], [9.231, 3.472, 20.206], [2.991, 7.11, 23.921], [0.122, 8.922, 19.836], [2.664, 5.361, 22.109], [0.16, 3.011, 16.311], [8.291, 4.081, 11.58], [7.283, 4.045, 13.009], [0.115, 7.426, 15.537], [1.38, 5.469, 18.443], [7.28, 5.599, 13.822], [4.0, 3.638, 20.077], [6.248, 6.173, 17.631], [6.618, 7.633, 15.36], [3.17, 8.931, 14.382], [3.614, 1.779, 15.875], [7.703, 2.572, 13.857], [2.282, 3.129, 16.285], [1.154, 6.862, 14.173], [9.47, 10.263, 16.063], [9.326, 9.416, 17.629], [4.326, 8.141, 17.616], [2.979, 4.287, 12.082], [10.088, 9.024, 14.999], [7.248, 2.082, 15.486], [2.664, 7.388, 14.973], [6.634, 1.765, 18.359], [5.278, 7.132, 16.503], [8.356, 5.368, 18.773], [8.104, 3.24, 16.44]]}, "structure_after_r2SCAN": {"cell_angstrom": [10.5, 10.5, 29.0], "elements": "O O Si Si O O O O O Si O O O Si Si Si O O Si O Si O O Si O Si O Si O O O O O O O Si Si O Si O Si Si Si O O O Si Si O Si O O O O Si O O Si O O O O O O Si O O O O O Si O Hf O O O O Hf Hf Hf O O O O O Hf O Hf O Hf O O O O Hf Hf O O Hf O O O Hf Hf Hf O O O O Hf O O Hf O O Hf Hf O O O O O O O O Hf O Hf O O O O Hf O O O Hf Hf O Hf O O Hf O Nb O Ge Ge O O O O O O Nb O O O Ge O O O O Ge Ge O Ge O O", "tags": "0101110001010011111010110011101101100000001000010100000110111011010100112212122211112121211122221212111212221122211211221221111211121221222112121111111111111111111111111", "positions_angstrom": [[4.548, 9.423, 6.117], [9.709, 3.619, 9.222], [1.286, 8.733, 8.726], [1.62, 2.001, 9.713], [5.621, 3.769, 12.74], [3.03, 1.25, 10.213], [8.358, 1.677, 8.288], [8.595, 7.397, 7.581], [8.01, 4.345, 7.393], [4.183, 6.621, 10.068], [7.079, 8.586, 5.628], [0.591, 1.447, 10.842], [4.397, 6.359, 8.504], [4.321, 5.8, 7.008], [5.504, 8.888, 11.617], [3.319, 10.337, 13.11], [8.893, 8.476, 10.0], [8.382, 7.907, 12.722], [9.466, 4.644, 10.455], [0.946, 1.65, 8.27], [9.367, 7.298, 9.007], [2.76, 8.645, 8.039], [5.843, 1.157, 9.486], [4.599, 4.225, 11.586], [8.089, 6.135, 5.402], [7.242, 4.876, 6.048], [6.966, 9.531, 11.279], [4.394, 1.885, 9.585], [4.532, 10.101, 12.056], [6.336, 0.711, 5.146], [4.684, 8.12, 10.428], [2.619, 6.203, 10.365], [6.229, 2.314, 7.185], [4.477, 6.574, 15.1], [9.724, 6.88, 16.042], [0.662, 1.818, 6.659], [0.393, 9.435, 6.052], [3.767, 2.085, 8.12], [6.037, 2.273, 5.587], [2.039, 2.406, 6.083], [8.977, 3.139, 7.857], [6.831, 1.205, 8.186], [0.703, 10.41, 11.363], [0.237, 0.528, 5.753], [6.647, 10.227, 7.565], [4.456, 2.57, 5.447], [3.451, 2.866, 6.702], [8.495, 8.981, 11.48], [1.895, 8.942, 5.61], [1.943, 4.793, 10.879], [9.952, 2.892, 6.574], [6.951, 3.549, 5.076], [3.434, 4.455, 6.984], [9.718, 8.455, 5.458], [8.378, 7.651, 5.994], [4.746, 3.259, 10.315], [1.926, 3.598, 9.765], [3.227, 8.516, 6.465], [9.708, 9.995, 11.862], [0.369, 4.958, 11.244], [10.923, 4.231, 14.624], [3.613, 6.975, 6.138], [5.787, 7.777, 12.784], [5.083, 5.664, 11.017], [6.135, 9.835, 6.067], [8.896, 5.975, 9.769], [0.512, 7.299, 8.903], [10.888, 1.344, 15.349], [0.296, 9.447, 7.665], [5.799, 5.492, 6.442], [7.129, 7.259, 13.558], [1.26, 9.487, 10.138], [2.103, 0.297, 22.023], [5.938, 9.051, 21.544], [9.98, 7.536, 19.067], [0.734, 0.3, 23.496], [1.835, 7.362, 19.93], [9.94, 2.046, 23.124], [2.102, 7.297, 22.022], [9.94, 9.045, 23.126], [2.192, 9.164, 18.14], [5.907, 2.201, 15.418], [8.26, 0.537, 15.718], [3.488, 0.372, 16.216], [5.983, 7.3, 23.502], [8.577, 7.335, 17.625], [8.795, 0.296, 23.552], [5.747, 5.625, 19.388], [3.215, 2.047, 21.74], [10.787, 5.452, 19.356], [3.598, 1.293, 13.808], [2.086, 7.608, 16.182], [0.735, 7.299, 23.497], [8.794, 3.797, 23.551], [4.687, 9.045, 23.127], [7.351, 7.297, 22.028], [7.024, 3.881, 19.672], [0.687, 5.552, 21.539], [3.092, 0.458, 18.201], [8.463, 2.047, 21.74], [10.675, 4.132, 17.524], [9.824, 10.669, 19.737], [8.549, 3.576, 18.173], [2.102, 3.797, 22.023], [5.895, 8.911, 19.4], [8.794, 7.296, 23.553], [5.983, 0.298, 23.501], [8.464, 5.548, 21.739], [1.819, 10.285, 12.526], [5.713, 2.107, 19.386], [8.465, 9.046, 21.74], [5.983, 3.798, 23.502], [4.687, 5.546, 23.128], [9.674, 1.84, 17.91], [1.799, 3.798, 19.878], [4.688, 2.045, 23.129], [8.375, 0.299, 18.311], [7.084, 7.246, 19.879], [0.688, 9.051, 21.54], [5.937, 5.551, 21.545], [1.859, 2.053, 17.984], [0.734, 3.798, 23.495], [3.542, 3.798, 23.551], [7.372, 9.022, 17.947], [4.332, 5.539, 17.865], [10.972, 2.038, 19.48], [7.098, 0.255, 19.917], [7.352, 0.296, 22.029], [4.548, 7.361, 19.676], [4.698, 10.671, 19.316], [4.391, 2.248, 17.74], [3.543, 0.296, 23.551], [3.067, 7.26, 18.242], [0.687, 2.052, 21.538], [3.216, 9.047, 21.736], [1.882, 0.401, 19.929], [9.939, 5.546, 23.125], [7.351, 3.797, 22.028], [5.936, 2.052, 21.544], [3.088, 3.908, 18.262], [9.755, 3.647, 19.852], [3.542, 7.296, 23.55], [0.642, 9.112, 19.462], [3.215, 5.547, 21.738], [0.612, 3.193, 15.96], [8.29, 4.098, 11.41], [7.352, 4.083, 12.864], [0.532, 7.56, 15.185], [1.888, 5.65, 18.104], [7.358, 5.654, 13.636], [4.526, 3.817, 19.705], [6.703, 6.309, 17.353], [6.976, 7.786, 15.122], [3.525, 9.121, 14.174], [4.034, 1.96, 15.548], [7.954, 2.63, 13.612], [2.744, 3.339, 15.965], [1.597, 7.003, 13.837], [9.972, 10.422, 15.714], [9.89, 9.599, 17.293], [4.795, 8.339, 17.301], [3.022, 4.303, 12.031], [10.532, 9.168, 14.642], [7.668, 2.18, 15.28], [3.077, 7.537, 14.687], [7.141, 1.95, 17.986], [5.682, 7.246, 16.245], [8.863, 5.544, 18.435], [8.565, 3.412, 16.104]]}, "run_times": ["melt and quench of 2 cells with the learned potential PET-MAD, 64 runs (169 atoms): 3,325 to 6,371 s each on 4 vCPUs (AMD EPYC, Intel Xeon).", "r²SCAN relaxation, 128 runs (169 atoms): 109 to 1,990 s each on 16 vCPUs (AMD EPYC, Intel Xeon).", "HSE06 single point, 4 runs (169 atoms): 419 to 728 s each on 16 vCPUs (AMD EPYC, Intel Xeon)."]}